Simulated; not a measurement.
{"formula": "Ce2AuP3", "space_group": "Pnma", "property": "a calculation that gave no result", "of": {"calculation": "small strains"}, "method": {"name": "small strains, for the crystal as relaxed in r²SCAN", "program": "The DFT code for the ground state"}, "notes": ["The remaining notes are on the crystal's structure and ground state.", "r²SCAN leaves the 4f electron of trivalent Ce at the Fermi level, which can make an insulator a metal. A partly filled 4f shell has several states in r²SCAN, and a calculation can end in one that is up to 0.1 eV per atom above the lowest.", "r²SCAN can give a metal moments that are too large, or that the real one lacks, and can choose the wrong order."], "caution": "The crystal's structure or ground state is in some doubt; see the notes after the results.", "structure": {"cell": {"a": 7.714, "b": 4.215, "c": 16.162}, "sites": [["Ce", "4c", 0.099, 0.25, 0.2048], ["Ce", "4c", 0.2381, 0.25, 0.4764], ["Au", "4c", 0.0078, 0.25, 0.6489], ["P", "4c", 0.0307, 0.25, 0.9063], ["P", "4c", 0.201, 0.25, 0.7984], ["P", "4c", 0.3853, 0.25, 0.0885]], "relaxed_in": "r²SCAN", "starting_structure": "a measured one from the Crystallography Open Database"}, "ground_state": {"method": "r²SCAN", "program": "dft", "energy_above_hull_meV_per_atom": 0, "magnetic_order": "ferromagnetic", "kind_of_order_is_decided_in_this_method": false}, "notes_on_the_results": {"notes": ["A strained cell's electrons did not reach self-consistency.", "The remaining notes are on the crystal's structure and ground state.", "The magnetic order is undecided, since the lowest states are too close to rank with confidence."]}, "run_times": {"this_calculation": ["r²SCAN relaxation in a fixed cell for the elastic constants, with its SCF unconverged, 21 runs (48 atoms, 75 k-points, spin-polarised): 34 min to 2.9 h each on 16 vCPUs, summing to 30 h."]}}